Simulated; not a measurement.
{"formula": "Co3CuGa4", "space_group": "P4/mmm", "property": "orbital make-up of the electronic states", "method": {"name": "r²SCAN, with Löwdin's projections of the states", "program": "our DFT code", "known_error": "In our tests on 61 crystals, our DFT code and VASP agreed within 0.05 eV on a centre and 1 point on a share nine times in ten, but another choice of orbitals often changes a share by 10 to 60% of itself, and typically moves a centre by 0.1 eV, or by 0.3 for an early metal's d and 0.7 for a metal's p."}, "notes": ["Our DFT code projects the states on free atoms' orbitals, made orthogonal by Löwdin's method, and our own script averages over energy, so counts and shares are approximate.", "A shell's centre is the mean energy of the middle 80% of its filled states, over all its element's atoms, and its marks are the means around their 10% and 90% points. Its count includes its share of the bonds, so a formally empty shell has one too.", "Energies are from the Fermi level, and states are counted down to −12 eV, or −17 for Ga 4s and Ga 4p. A shell may have gaps between its marks, so its centre is a mean and needn't be a level. Weight in a distant band can pull a mark far out, and the centre too.", "Densities of states are of both spins, and are converged to about 5%, except beside narrow peaks and in dips. Those at the Fermi level are averaged over about 0.1 eV, so beside a steep edge they take in its tail.", "The rest of the states lies in shells that aren't named, such as most elements' outer s, or in no orbital, as between the atoms. Most metals' empty p shells aren't projected on, so their neighbours' counts and shares take in part of that weight.", "The remaining notes are on the crystal's structure and ground state.", "r²SCAN puts the magnetic metals Cr, Fe and Co too low in energy beside many of their compounds, so one that has been made can seem unstable, most of all where that element is among its competing phases.", "r²SCAN can give a metal moments that are too large, or that the real one lacks, and can choose the wrong order."], "structure": {"cell": {"a": 2.874, "c": 11.645}, "sites": [["Co", "1a", 0, 0, 0], ["Co", "2g", 0, 0, 0.2437], ["Cu", "1b", 0, 0, 0.5], ["Ga", "2h", 0.5, 0.5, 0.1217], ["Ga", "2h", 0.5, 0.5, 0.3632]], "relaxed_in": "r²SCAN", "starting_structure": "a calculated one from the Alexandria database"}, "values": {"filled_shells": {"Co 3d": {"electrons_per_atom": 8.0, "centre_eV": -1.79, "lower_mark_eV": -3.9, "upper_mark_eV": -0.7}, "Cu 3d": {"electrons_per_atom": 9.7, "centre_eV": -3.91, "lower_mark_eV": -5.1, "upper_mark_eV": -2.8}, "Ga 4s": {"electrons_per_atom": 1.1, "centre_eV": -7.78, "lower_mark_eV": -10.9, "upper_mark_eV": -3.9}, "Ga 4p": {"electrons_per_atom": 2.4, "centre_eV": -4.64, "lower_mark_eV": -9.3, "upper_mark_eV": -1.3}}, "states_at_the_fermi_level_per_eV_per_atom": 0.3, "mean_states_per_eV_per_atom_in_ranges_from_the_fermi_level": {"−1.5 to 0 eV": 1.06, "−0.3 to 0 eV": 0.39, "0 to 0.3 eV": 0.27, "0 to 1.5 eV": 0.37}, "shares_at_the_fermi_level_percent": {"Co 3d": 62, "Ga 4p": 23, "Ga 4s": 4, "Cu 3d": 3, "the rest": 8}, "states_at_the_fermi_level_per_eV_per_atom_of_its_element": {"Co 3d": 0.5, "Cu 3d": 0.077, "Ga 4s": 0.025, "Ga 4p": 0.14}}, "ground_state": {"method": "r²SCAN", "program": "our DFT code", "energy_above_hull_meV_per_atom": 43, "magnetic_order": "antiferromagnetic"}, "notes_on_the_results": {"notes": ["Within 1.5 eV of the Fermi level the density of states, per eV and atom and averaged over about 0.1 eV, is highest (1.63) at −1.15 eV. It stays above half of that from −2.12 to −0.53 eV, which reaches beyond those 1.5 eV. Within 1.5 eV of the Fermi level it is lowest (0.23) at +0.50 eV."]}, "run_times": {"this_property": ["Our DFT code, r²SCAN single point with density of states (16 atoms, 432 k-points, 1,587-point k-mesh for the density of states, spin-polarised): 1.7 min on 16 vCPUs (AMD EPYC)."]}}